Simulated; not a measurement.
{"formula": "La3Nb2N5Se2", "space_group": "I4/mmm", "property": "surface energy and work function", "of": {"face": "(1 0 3)", "terminations": ["N, with Nb (out of NbN) at 0.09 Å, LaN (out of La2N) at 1.01 Å and NbN at 1.85 Å beneath it as cut", "La (out of La2N), with N (out of NbN) at 0.79 Å and Se at 1.38 Å beneath it as cut"]}, "method": {"name": "r²SCAN on a slab", "program": "dft", "known_error": "In our r²SCAN tests, work functions were 0.2 eV too low on average and up to 0.7 (37 faces of 16 crystals), and five elements' mean surface energies within 21% of measurement; compounds' are untested."}, "notes": ["The surface stress is rough: in our test on one face of a metal, it went from 0.8 to 1.9 N/m with the mesh and the thickness.", "The cut isn't flat, but goes round some atoms.", "The cut breaks 10.8 La–N (2.68 to 2.97 Å), 10.8 La–Se (3.08 to 3.30 Å), 3.6 Nb–N (2.07 Å) and 1.8 Nb–Se (2.91 Å) bonds per nm², for the two new faces together.", "The slab's two sides differ, so its energy and stress are their means, and any pair of numbers is in the order of the terminations.", "The slab is bare and stoichiometric. A learned potential (PET-OMat) chose its cut and starting positions, from which r²SCAN relaxed it, with its middle held. A reconstruction may have been missed, and no other thickness was tried."], "caution": "Some of these results are doubtful; see the notes after them.", "structure": {"cell": {"a": 4.118, "c": 24.051}, "sites": [["La", "2a", 0, 0, 0], ["La", "4e", 0, 0, 0.1608], ["Nb", "4e", 0, 0, 0.419], ["N", "2b", 0, 0, 0.5], ["N", "8g", 0, 0.5, 0.0891], ["Se", "4e", 0, 0, 0.2979]], "relaxed_in": "r²SCAN", "starting_structure": "a calculated one from the Alexandria database", "slab": {"atoms": 36, "thickness_A": 11.0, "surface_cell": {"a": 4.12, "b": 13.67, "gamma": 98.7}}}, "values": {"mean_surface_energy_J_per_m2": 1.26, "work_function_eV": null, "mean_tensile_surface_stress_averaged_over_directions_N_per_m": 0.6, "outer_atoms_move_out_from_slab_middle_A": [{"N": 0.14}, {"La": -0.27}]}, "ground_state": {"method": "r²SCAN", "program": "dft", "energy_above_hull_meV_per_atom": 0, "magnetic_order": "none"}, "notes_on_the_results": {"notes": ["The crystal has next to no gap, but the slab has one of 0.62 eV, and its Fermi level is taken at the middle of that. So its levels are unreliable, and aren't given as values.", "Relaxed in a learned potential, the crystal itself gains a little by distorting, which may have lowered this surface energy by up to 0.06 J/m².", "Another cut of this face gives 1.24 J/m².", "The remaining notes are on the crystal's structure and ground state.", "In r²SCAN, a gap as narrow as this crystal's is often half the real one, or less."]}, "run_times": {"this_property": ["The learned potential PET-OMat, first guess at the structure, which DFT may not use (12 atoms): 14 s on 4 vCPUs (AMD EPYC).", "The learned potential PET-OMat, screening and relaxations of candidate slabs, 4 runs (at most 112 atoms): from 83 s (1 face) to 6.3 min (12 faces) on 16 vCPUs (AMD EPYC), summing to 14 min.", "r²SCAN relaxation in a fixed cell, 5 runs (cell with vacuum, 7 steps): from 78 s to 3.1 min (both of those: 36 atoms, 27 k-points) on 16 vCPUs, summing to 10 min.", "r²SCAN single point, 10 runs: from 36 s (12 atoms, 1,150 k-points) to 3.1 min (36 atoms, 56 k-points, cell with vacuum) on 16 vCPUs, summing to 15 min.", "r²SCAN single point with band energies, 5 runs (cell with vacuum): from 1.8 min (48 atoms, 50 k-points, bands at 18 k-points) to 3.2 min (72 atoms, 28 k-points, bands at 17 k-points) on 16 vCPUs, summing to 12 min.", "Together these used 14 vCPU-hours.", "These runs were for 5 cuts of its faces together."]}}